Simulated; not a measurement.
{"formula": "Ca2PaH8", "space_group": "Immm", "property": "plasma frequency and Fermi velocity", "method": {"name": "r²SCAN", "program": "The DFT code and BoltzTraP2 26.3.1", "known_error": "In our tests on 28 metals, its plasma frequencies missed the measured ones by 13% in the median and were mostly too high, most of all in the magnets Fe and FeSn, at 1.7 and 2.6 times the measured."}, "notes": ["BoltzTraP2 interpolated the bands from 2550 irreducible k-points. The sums over the Fermi surface are at 300 K, without spin–orbit coupling. The plasma frequency is Drude's, unscreened. All electrons are taken to have one mean free path λ, which isn't calculated. Correlations that make electrons heavier are left out.", "In reality an actinide's 5f bands are much changed by spin–orbit coupling and by correlation, which are left out, so these figures are only a rough guide wherever those bands reach the Fermi level.", "These are the figures of the magnetic order that is given, and can change much with that order.", "The remaining notes are on the crystal's structure and ground state.", "Few compounds of Pa have been made, so a missing competing phase is likelier than usual.", "A partly filled 5f shell has several states in r²SCAN, and a calculation can end in one that is up to 0.1 eV per atom above the lowest, with another gap and another ranking of the magnetic orders. In our tests, r²SCAN's volumes for metals with moments on uranium, plutonium or americium ran from 6% too small to 15% too large.", "The ground state's moments on protactinium are the spins alone, without the orbital moments that spin–orbit coupling brings. The real moments on protactinium, and their order, may be quite different, and in many such metals they vanish.", "r²SCAN can give a metal moments that are too large, or that the real one lacks, and can choose the wrong order."], "caution": "The crystal's structure or ground state is in some doubt; see the notes after the results.", "structure": {"cell": {"a": 3.589, "b": 5.601, "c": 11.157}, "sites": [["Ca", "4i", 0, 0, 0.3219], ["Pa", "2a", 0, 0, 0], ["H", "4h", 0, 0.2307, 0.5], ["H", "4j", 0.5, 0, 0.1365], ["H", "8l", 0, 0.2591, 0.1536]], "relaxed_in": "r²SCAN", "starting_structure": "a calculated one from the Alexandria database"}, "values": {"plasma_frequency_eV": 0.79, "rms_fermi_velocity_1e5_m_per_s": 1.18, "resistivity_times_mean_free_path_1e-16_ohm_m2": 138, "lowest_plasma_frequency_eV": 0.24, "highest_plasma_frequency_eV": 1.06, "resistivity_times_mean_free_path_along_best_axis_1e-16_ohm_m2": 66.1, "resistivity_times_mean_free_path_along_worst_axis_1e-16_ohm_m2": null, "spin_polarisation_of_current_percent": 98}, "ground_state": {"method": "r²SCAN", "program": "dft", "energy_above_hull_meV_per_atom": 0, "magnetic_order": "ferromagnetic", "kind_of_order_is_decided_in_this_method": false}, "notes_on_the_results": {"notes": ["The plasma frequency is 1.06 eV along a, 0.83 along b and 0.24 along c, with a root mean square of 0.79.", "The resistivity times λ is 66.1 × 10⁻¹⁶ Ω m² along a, 174 along b and 1200 along c, with a harmonic mean of 138. A product of over 999 isn't given as a value, since it is only rough, and the k-mesh's noise can make it far too low.", "The mean plasma frequency is 0.78 eV for the majority spin and 0.08 eV for the minority spin, which add in squares. In these sums the two spins have 0.17 and 0.00 states per eV and atom. With one relaxation time, the current's spin polarisation is 98%, in favour of the majority spin.", "The remaining notes are on the crystal's structure and ground state.", "The magnetic order is undecided, since an order that lay near or below parallel spins in rougher runs has no final run on this structure.", "The ground state's Fermi level lies about 0.4 eV above a gap of about 1.8 eV, with 1 electron between them for every 11 atoms. DFT can miss strong correlation in the 5f bands of protactinium, so the real states at the Fermi level may be quite different."]}, "run_times": {"this_property": ["r²SCAN single point with band energies, 6 runs (11 atoms, 880 k-points, spin-polarised): from 41 s (bands at 902 k-points) to 82 s (bands at 1,275 k-points) on 16 vCPUs (Intel Xeon), summing to 6.0 min.", "BoltzTraP2, band interpolation and Boltzmann transport, 3 runs (11 atoms, 4 bands): from 4 s (344 irreducible k-points) to 27 s (2,550 irreducible k-points) on 4 vCPUs (AMD EPYC), summing to 37 s.", "Together these used 98 vCPU-minutes."]}}